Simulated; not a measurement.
{"formula": "Ta6W5Fe", "space_group": "Immm", "property": "altermagnetism and spin splitting", "method": {"name": "r²SCAN", "program": "dft", "known_error": "Its classing of a given order agreed with a second analysis for all 137 antiferromagnets in our tests, so it is as sure as the calculated order and structure."}, "notes": ["In the calculated order, spins are opposed in all of the Fe–Fe pairs at 4.53 Å and in none at 6.41 Å. The real crystal's pattern can be another.", "The values leave out spin–orbit coupling.", "The remaining notes are on the crystal's structure and ground state.", "r²SCAN puts the magnetic metals Cr, Fe and Co too low in energy beside many of their compounds, so one that has been made can seem unstable, most of all where that element is among its competing phases.", "r²SCAN can give a metal moments that are too large, or that the real one lacks, and can choose the wrong order."], "structure": {"cell": {"a": 4.533, "b": 6.407, "c": 13.587}, "sites": [["Ta", "4g", 0, 0.253, 0], ["Ta", "8l", 0, 0.2484, 0.3349], ["W", "2b", 0, 0.5, 0.5], ["W", "4i", 0, 0, 0.1662], ["W", "4j", 0.5, 0, 0.3339], ["Fe", "2c", 0.5, 0.5, 0]], "relaxed_in": "r²SCAN", "starting_structure": "a calculated one from the Alexandria database"}, "values": {"is_altermagnet": false, "largest_spin_moment_within_a_sphere_μB": 1.66}, "ground_state": {"method": "r²SCAN", "program": "dft", "energy_above_hull_meV_per_atom": 39, "magnetic_order": "antiferromagnetic"}, "notes_on_the_results": {"notes": ["It isn't an altermagnet, since a translation takes one spin's atoms to the other's, which makes the two spins' bands the same at every k-point. None of the orders that were searched is one."]}}